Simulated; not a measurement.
{"formula": "NiGeF6", "space_group": "R-3", "property": "dielectric response", "method": {"name": "r²SCAN+U (U = 2.4 eV on Ni) finite displacements for the vibrations and the Born charges, by forces and Berry phases, and HSE06 perturbation theory for the electronic permittivity, at 0 K, in its magnetic order", "program": "dft", "known_error": "In our tests of this method on magnetic insulators in which HSE06 gave a value, most of them with a U, the electronic permittivity was typically 5% from the measured one (12 crystals, whose mean errors reached 10%), and the static one typically 7% (15, many measured at room temperature, whose mean errors reached 21%)."}, "notes": ["Perturbation theory here doesn't take r²SCAN with spin, so the electronic permittivity is HSE06's, on the same structure.", "The indices and the reflectance, at normal incidence, hold well below the gap and above the vibrations, and the polarisability is by Clausius and Mossotti's relation. A single permittivity is a mean over directions, and the single index and the reflectance follow from the mean electronic permittivity. The principal indices are listed lowest first, and the birefringence is their spread.", "Tensors have x along a and y in the plane of a and b, and a Born tensor is that of the atom at its site's listed position, with a row for each direction of the field.", "The listed frequencies are harmonic, at Γ and transverse, with each degenerate set given once. Stability away from Γ wasn't calculated.", "The remaining notes are on the crystal's structure and ground state.", "In our tests on five chlorides and bromides, the gap in r²SCAN with a U was up to 1.5 eV too narrow. We have tested no fluoride, whose gap may be several eV too narrow.", "r²SCAN+U can choose the wrong magnetic order, or give one to a crystal that really has none."], "values": {"static_permittivity": 4.87, "electronic_permittivity": 2.22, "ionic_permittivity": 2.65, "refractive_index": 1.49, "principal_refractive_indices": [1.487, 1.487, 1.498], "birefringence": 0.011, "reflectance_below_the_gap": 0.039, "electronic_polarisability_Å3_per_formula_unit": 6.35, "static_permittivity_tensor": [[4.66, 0, 0], [0, 4.66, 0], [0, 0, 5.28]], "electronic_permittivity_tensor": [[2.21, 0, 0], [0, 2.21, 0], [0, 0, 2.24]], "born_charges_e": [{"site": "Ni", "mean": 2.26, "tensor": [[2.22, -0.2, 0], [0.2, 2.22, 0], [0, 0, 2.35]]}, {"site": "Ge", "mean": 3.84, "tensor": [[3.8, 0.34, 0], [-0.34, 3.8, 0], [0, 0, 3.91]]}, {"site": "F", "mean": -1.02, "tensor": [[-1.11, -0.31, 0.43], [-0.26, -0.9, 0.29], [0.42, 0.3, -1.04]]}], "infrared_active_frequencies_cm-1": [200, 209, 244, 283, 360, 375, 598, 601], "permittivity_that_each_adds": [0.32, 0.41, 0.49, 0.37, 0.0, 0.44, 0.23, 0.38], "other_optical_frequencies_cm-1": [145, 224, 329, 352, 484, 663], "highest_polar_longitudinal_frequency_cm-1": 699}, "structure": {"cell": {"a": 4.914, "c": 13.203}, "sites": [["Ni", "3a", 0, 0, 0], ["Ge", "3b", 0, 0, 0.5], ["F", "18f", 0.0212, 0.382, 0.2454]], "relaxed_in": "r²SCAN+U (U = 2.4 eV on Ni)", "starting_structure": "a calculated one, made by putting other elements into a structure from the Materials Project or the Crystallography Open Database and relaxing it with the learned potential PET-OMat"}, "ground_state": {"method": "r²SCAN+U", "program": "dft", "energy_above_hull_meV_per_atom": 0, "magnetic_order": "antiferromagnetic"}, "notes_on_the_results": {"notes": ["Of the 2.65 that the ions add to the mean permittivity, 0.49 comes from the vibration at 244 cm⁻¹ (kinetic energy 44% F, 38% Ni and 19% Ge), 0.44 from that at 375 cm⁻¹ (48% F, 34% Ge and 19% Ni) and 0.41 from that at 209 cm⁻¹ (54% F and 45% Ni). The lowest vibration that adds 0.1 or more is at 200 cm⁻¹ (80% F and 19% Ni), and adds 0.32. The polar vibrations' mean frequency, weighted by what each adds and taken over inverse squares, is 274 cm⁻¹.", "The lowest optical vibration's kinetic energy is 100% F, and the highest one's 100% F.", "The structure's symmetry forbids piezoelectricity.", "For comparison, the crystal was relaxed again and calculated wholly in PBEsol, with a U of 6.2 eV on Ni. Its volume there is 2.4% larger. Its gap on the k-mesh is then 5.12 eV. That gives a mean electronic permittivity of 2.39 and a static one of 5.27, with the lowest vibration at 131 cm⁻¹. That relaxation, and any run in PBEsol with phonons or Berry phases, count in this record's times, but not in its values."]}, "run_times": {"this_property": ["r²SCAN+U finite-difference Γ-point phonons with their ground state (16 atoms, 50 k-points, spin-polarised): 2.2 min on 16 vCPUs (Intel Xeon).", "r²SCAN+U single point with Berry-phase polarisation (16 atoms, 5×5×5 k-mesh, spin-polarised): 15 s on 4 vCPUs (Intel Xeon).", "r²SCAN+U single point with Berry-phase polarisation, 8 runs (16 atoms, 5×5×5 k-mesh, spin-polarised): 25 to 40 s each on 16 vCPUs (Intel Xeon), summing to 4.3 min.", "HSE06 single point (16 atoms, 16 k-points, spin-polarised): 20 s on 16 vCPUs (Intel Xeon).", "HSE06 DFPT permittivity and Born charges with their ground state (16 atoms, 16 k-points, further k-points of its own for the field's response, spin-polarised): 2.2 min on 16 vCPUs (Intel Xeon).", "PBEsol+U single point (16 atoms, 50 k-points, spin-polarised): 8 s on 4 vCPUs (AMD EPYC).", "PBEsol+U single point (16 atoms, 242 k-points, spin-polarised): 9 s on 16 vCPUs (AMD EPYC).", "PBEsol+U relaxation (16 atoms, 50 k-points, spin-polarised, 7 steps): 14 s on 4 vCPUs (AMD EPYC).", "PBEsol+U single point with band energies, 2 runs (16 atoms, 242 k-points, spin-polarised): 9 s (bands at 50 k-points) and 13 s (bands at 79 k-points) on 16 vCPUs (AMD EPYC).", "PBEsol+U DFPT Γ-point phonons, permittivity and Born charges with their ground state (16 atoms, 50 k-points, further k-points of its own for the field's response, spin-polarised): 51 s on 16 vCPUs (Intel Xeon).", "Together these used 2.8 vCPU-hours."]}}